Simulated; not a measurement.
{"formula": "Sb2SiTe4", "space_group": "R-3m", "property": "Seebeck coefficient against doping and temperature", "of": {"carriers": "electrons"}, "method": {"name": "Boltzmann equation at a constant relaxation time, on r²SCAN's bands with spin–orbit coupling and without rVV10", "program": "The DFT code and BoltzTraP2 26.3.1", "known_error": "In our tests on six undoped semimetals at 300 K, it had the wrong sign in four, and missed the measured coefficients by 9 to 177 μV/K. In later tests with the DFT code on ScAs and WSi₂, whose bands overlap by over 1 eV, it had the right signs, and missed their small coefficients by up to 7 μV/K. In our tests on 18 doped crystals with gaps under 1 eV in r²SCAN, it missed 76 measured coefficients by 24 μV/K in the median, and nine in ten by under 100. Our checks add no k-points between the lines that a note describes, so a value can occasionally be off by several times what they show, above all where many bands cross near an edge, as in a supercell."}, "notes": ["The undoped values hang on the gap, and the coefficient above all on the assumption that electrons and holes have the same relaxation time.", "Each mass is that of one parabolic band with as many electrons and the same conductivity or Seebeck coefficient. Those are of the electrons alone, and count the undoped crystal's own among them.", "The values without an axis are for grains of all orientations side by side.", "While one sign of carrier conducts, the coefficient depends on how the relaxation time changes with energy, and not on its length. The second set of values has scattering in proportion to the density of states, which in doped crystals missed measurements by more, nearly always falling short, and sometimes had the wrong sign.", "Doping only moves the Fermi level in the static crystal's bands, which is crude at 10²¹ per cm³. Phonon drag and polarons are left out, and whether the crystal can be so doped or so heated isn't calculated.", "The remaining notes are on the crystal's structure and ground state.", "Without spin–orbit coupling, a narrow gap in r²SCAN+rVV10 of a compound of Sb, Te, Hg or Tl can be too wide as well as too narrow.", "With spin–orbit coupling a gap in r²SCAN+rVV10 is usually too narrow, so it needn't be nearer the real one than the gap without."], "caution": "Some of these results are doubtful; see the notes after them.", "values": {"net_doping_per_cm3": [1e+18, 1e+19, 1e+20, 1e+21], "seebeck_coefficient_microvolt_per_K": {"300 K": [-55, -178, -90, -63], "600 K": [58, -23, -160, -110], "900 K": [null, null, -149, -144]}, "seebeck_coefficient_with_scattering_by_density_of_states_microvolt_per_K": {"300 K": [28, null, -27, 5], "600 K": [23, 18, null, 0], "900 K": [11, 9, null, -16]}, "seebeck_coefficient_by_axis_microvolt_per_K": {"a": {"300 K": [-67, -176, -89, -57], "600 K": [31, -45, -156, -98], "900 K": [null, null, -149, -129]}, "c": {"300 K": [null, -200, null, null], "600 K": [null, null, null, -161], "900 K": [null, null, null, -201]}}, "conductivity_over_relaxation_time_1e18_per_ohm_m_s": {"300 K": [0.54, 1.6, 10, 86], "600 K": [3.3, 3.4, 9.7, 80], "900 K": [9.1, 9.1, 12, 75]}, "conductivity_over_relaxation_time_by_axis_1e18_per_ohm_m_s": {"a": {"300 K": [0.74, 2.3, 14, 110], "600 K": [4.2, 4.4, 13, 99], "900 K": [11, 11, 15, 90]}, "c": {"300 K": [null, 0.34, null, null], "600 K": [1.5, 1.3, null, 44], "900 K": [5.0, 4.8, null, 46]}}, "undoped_seebeck_coefficient_microvolt_per_K": {"300 K": 52, "600 K": 67, "900 K": null}, "undoped_seebeck_coefficient_with_scattering_by_density_of_states_microvolt_per_K": {"300 K": 45, "600 K": 23, "900 K": 11}, "undoped_seebeck_coefficient_by_axis_microvolt_per_K": {"a": {"300 K": 35, "600 K": 40, "900 K": null}, "c": {"300 K": 232, "600 K": null, "900 K": null}}, "undoped_conductivity_over_relaxation_time_1e18_per_ohm_m_s": {"300 K": 0.52, "600 K": 3.4, "900 K": 9.1}, "undoped_conductivity_over_relaxation_time_by_axis_1e18_per_ohm_m_s": {"a": {"300 K": 0.72, "600 K": 4.2, "900 K": 11}, "c": {"300 K": 0.14, "600 K": 1.6, "900 K": 5.0}}, "undoped_carriers_of_each_sign_per_cm3": {"300 K": 1.1e+18, "600 K": 1.3e+19, "900 K": 4.6e+19}, "fermi_level_above_the_conduction_band_bottom_eV": {"300 K": [0.0, 0.05, 0.15, 0.41], "600 K": [-0.01, 0.01, 0.13, 0.38], "900 K": [0.0, 0.01, 0.09, 0.34]}, "conductivity_mass_in_electron_masses": {"300 K": [0.14, 0.18, 0.28, 0.33], "600 K": [0.25, 0.25, 0.3, 0.35], "900 K": [0.31, 0.31, 0.32, 0.38]}, "seebeck_mass_in_electron_masses": {"300 K": [0.31, 0.41, 0.69, 2.1], "600 K": [0.62, 0.64, 0.81, 2.0], "900 K": [null, null, 1.1, 1.9]}, "highest_power_factor_over_relaxation_time_1e10_W_per_m_K2_s": {"300 K": 34, "600 K": 97, "900 K": null}, "doping_at_that_power_factor_per_cm3": {"300 K": 1e+21, "600 K": 1e+21, "900 K": null}, "seebeck_coefficient_at_that_power_factor_microvolt_per_K": {"300 K": -63, "600 K": -110, "900 K": null}, "with_a_coefficient_of_at_least_100_microvolt_per_K": {"highest_power_factor_over_relaxation_time_1e10_W_per_m_K2_s": {"300 K": 7.8}, "doping_at_that_power_factor_per_cm3": {"300 K": 7e+19}, "seebeck_coefficient_at_that_power_factor_microvolt_per_K": {"300 K": -100}}, "gap_of_these_bands_eV": 0.03}, "structure": {"cell": {"a": 4.22, "c": 41.272}, "sites": [["Sb", "6c", 0, 0, 0.4215], ["Si", "3a", 0, 0, 0], ["Te", "6c", 0, 0, 0.13], ["Te", "6c", 0, 0, 0.2947]], "relaxed_in": "r²SCAN+rVV10", "starting_structure": "a calculated one from the Alexandria database"}, "ground_state": {"method": "r²SCAN+rVV10", "program": "dft", "energy_above_hull_meV_per_atom": 110, "magnetic_order": "none"}, "notes_on_the_results": {"notes": ["The undoped crystal's own electrons and holes change the coefficient by 10 μV/K or more up to 10¹⁹ per cm³ at 300 K, up to 10²⁰ at 600 K and up to 10²⁰ at 900 K, and the second set's often at heavier doping and lower temperature too. Those values, of which some even have their sign reversed, hang on the gap, and on giving electrons and holes the same relaxation time. r²SCAN usually makes a gap too narrow. HSE06 gives these bands a gap of 0.13 eV.", "The bands have a gap of 0.03 eV, against a gap of 0.21 eV without spin–orbit coupling. A narrow gap or an overlap can change much with the method, and these results with it.", "The sums count the calculated bands' states within 1.2 eV of the band edges, with BoltzTraP2's limit on the Fermi function's argument (fd._FD_XMAX) set to 60. For the second set, our script finds the mean squared velocity at each energy in bins of 0.005 meV, on up to eight randomly shifted k-meshes.", "BoltzTraP2 interpolated the bands from 4,178 k-points that symmetry leaves distinct, and misses further points near the edges by about 1 meV. The crystal's lattice planes lie up to 13.8 Å apart, so each k-point near a band edge was put on a line of 16 across the zone, at right angles to those planes. As a check, the sums were repeated with lines of half as many, and with a Fourier series that is smoother from one line to the next, and on a coarser mesh of the interpolated bands, each time with other random shifts. That changes the given tables of Seebeck coefficients and conductivities by 5% or less, with a coefficient's size taken as at least 86 μV/K and at most 500. Any that it changes by over 5%, or doesn't give, is null, as is an axis's coefficient wherever its conductivity is. So is any mass or power factor that rests on one, or itself changes by over 10%, or whose best doping isn't settled.", "The highest power factor is sought among the dopings of 10¹⁷ to 10²¹ per cm³ that give the coefficient the carriers' own sign, and leave the Fermi level within 0.5 eV of the gap. At 300 and 600 K it is still rising at one of those limits. At 300 K its coefficient is under 100 μV/K in size, so the carriers' own conduction of heat would leave a poor thermoelectric."]}, "run_times": {"this_property": ["r²SCAN single point, 2 runs (7 atoms): 5 s (64 k-points) and 7 s (196 k-points) on 4 vCPUs (AMD EPYC).", "r²SCAN single point with band energies, 4 runs (7 atoms, 121 k-points): from 9 s (bands at 29 k-points) to 26 s (bands at 90 k-points) on 4 vCPUs, summing to 54 s.", "r²SCAN+SOC single point with band energies, 4 runs (7 atoms, 98 k-points): from 6 s (bands at 24 k-points) to 44 s (bands at 148 k-points) on 16 vCPUs, summing to 95 s.", "r²SCAN+SOC single point with band energies, 15 runs (7 atoms, 98 k-points): from 93 s (bands at 242 k-points) to 7.3 min (bands at 241 k-points) on 4 vCPUs, summing to 45 min.", "BoltzTraP2, band interpolation and Boltzmann transport, 4 runs (7 atoms, 8 bands): from 62 s (2,102 irreducible k-points) to 3.7 min (4,178 irreducible k-points) on 4 vCPUs (AMD EPYC), summing to 9.0 min.", "Together these used 4.1 vCPU-hours."]}}